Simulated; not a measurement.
{"formula": "Y3Se2", "space_group": "R-3m", "property": "relaxed structure and formation energy", "method": {"name": "r²SCAN+rVV10", "program": "dft", "known_error": "On compounds with a large volume per atom in our tests, it missed measured formation enthalpies by 0.06 eV per atom and volumes by 1.7% on average. Its competing phases and elements may have used any of our builds. Put on one zero, their energies agreed within 0.13 meV per atom in nine of ten, but about one magnetic run in fifty ended in another state."}, "notes": ["A learned potential took the relaxation's first steps, and DFT finished it. No distortion of lower symmetry was looked for, except any that an order of spins or orbitals brings, so the crystal may be unstable against one.", "The hull is built from a list of measured and predicted phases of these elements, in the same method. Most of those were relaxed by a learned potential and then loosely by DFT, which in a few left the potential's cell as it was.", "In our tests the cohesive energies of 22 transition metals missed by 0.4 eV per atom on average, and a compound carries its elements' errors in proportion.", "The states at the Fermi level are averaged over about 0.1 eV.", "A label such as Y1 counts that element's sites, in the structure's order.", "The formation energy is relative to hcp Y (ferromagnetic in r²SCAN+rVV10, unlike the real metal; the moments lower that metal by about 40 meV per Y atom) and trigonal Se.", "Our list of phases has no other structure of this formula, so none was compared."], "caution": "Some of these results are doubtful; see the notes after them.", "structure": {"cell": {"a": 3.922, "c": 29.542}, "sites": [["Y", "3a", 0, 0, 0], ["Y", "6c", 0, 0, 0.214], ["Se", "6c", 0, 0, 0.3918]], "relaxed_in": "r²SCAN+rVV10", "before_relaxation": {"source": "a calculated one from the Alexandria database", "space_group": "R-3m", "cell": {"a": 3.938, "c": 29.806}, "sites": [["Y", "3a", 0, 0, 0], ["Y", "6c", 0, 0, 0.2134], ["Se", "6c", 0, 0, 0.392]]}}, "values": {"formation_energy_eV_per_atom": -1.64, "energy_above_hull_meV_per_atom": 0, "cohesive_energy_eV_per_atom": 5.33, "band_gap_eV": 0.0, "states_at_fermi_level_per_eV_per_atom": 0.49, "unenhanced_sommerfeld_coefficient_mJ_per_K2_per_mol_of_atoms": 1.15, "density_g_per_cm3": 5.37, "volume_Å3_per_atom": 26.24, "magnetic_order": "ferromagnetic", "kind_of_order_is_decided_in_this_method": true, "net_moment_μB_per_formula_unit": 1.04, "dimensions_of_bonding": 3, "is_polar": false, "nearest_neighbours_Å": {"Y–Se": 2.85}, "neighbours": {"Y1": "6 Se at 2.85 Å [YSe₆ octahedron]", "Y2": "3 Se at 2.89 Å and 3 Y at 3.60 Å", "Se": "6 Y (3 at 2.85 and 3 at 2.89 Å)"}, "lowest_mixture_of_other_formulas": [{"formula": "YSe", "space_group": "Fm-3m", "share_of_atoms": 0.8, "formation_energy_eV_per_atom": -2.041, "structure_is_from": "the Materials Project"}, {"formula": "Y", "share_of_atoms": 0.2}], "energy_above_that_mixture_meV_per_atom": -7}, "notes_on_the_results": {"notes": ["Through its 6 Se, Y1 shares edges with 12 Y, and corners with 6 Y (Y–Se–Y 179°). Through its 3 Se, Y2 shares edges with 3 Y, and corners with 9 Y (Y–Se–Y 85 to 179°).", "The relaxed crystal is itself among the listed phases, one from Alexandria.", "DFT often gives a metal weak moments that the real one lacks, so this one's may not be real."]}, "run_times": {"relaxation_and_ground_state": ["The learned potential PET-MAD, first guess at the structure, which DFT may not use (5 atoms): 10 s on 4 vCPUs (Intel Xeon).", "r²SCAN+rVV10 single point, 5 runs (5 atoms): from 6 s (338 k-points, light settings) to 22 s (338 k-points, spin-polarised, light settings) on 4 vCPUs (AMD EPYC), summing to 74 s.", "r²SCAN+rVV10 single point, 10 runs (spin-polarised): from 9 s (10 atoms, 169 k-points, light settings) to 87 s (20 atoms, 256 k-points, light settings) on 16 vCPUs (AMD EPYC), summing to 4.5 min.", "r²SCAN+rVV10 relaxation, 2 runs (spin-polarised): 19 s (5 atoms, 392 k-points, 5 steps) and 19 s (10 atoms, 196 k-points, 4 steps) on 16 vCPUs (AMD EPYC).", "r²SCAN+rVV10 single point (10 atoms, 196 k-points, spin-polarised, light settings): 49 s on 16 vCPUs (AMD EPYC).", "r²SCAN+rVV10 single point with band energies (5 atoms, 784 k-points, bands at 208 k-points, spin-polarised): 19 s on 16 vCPUs (AMD EPYC).", "Together these used 1.8 vCPU-hours."]}}